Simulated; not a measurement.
{"formula": "FeCuP", "space_group": "P4/nmm", "property": "band gap", "method": {"name": "HSE06, without phonons or spin–orbit coupling", "program": "dft", "known_error": "In our tests HSE06 closed several narrow gaps, of up to 0.3 eV, and an optical one of 0.75 eV. A zero can also be false where the real crystal has a lower symmetry."}, "notes": ["The run keeps the crystal's symmetry, so it could miss a gap that needs orbitals or charges to order.", "The remaining notes are on the crystal's structure and ground state.", "r²SCAN puts the magnetic metals Cr, Fe and Co too low in energy beside many of their compounds, so one that has been made can seem unstable, most of all where that element is among its competing phases.", "In square sheets of Fe in tetrahedra, r²SCAN gives moments that are too large, and often a gap. Real crystals with such sheets are mostly metals, with smaller moments or, as in FeSe and LiFeAs, no magnetic order.", "r²SCAN can give a metal moments that are too large, or that the real one lacks, and can choose the wrong order."], "caution": "Some of these results are doubtful; see the notes after them.", "structure": {"origin_choice": 2, "cell": {"a": 3.607, "c": 5.548}, "sites": [["Fe", "2a", 0.75, 0.25, 0], ["Cu", "2c", 0.25, 0.25, 0.3516], ["P", "2c", 0.25, 0.25, 0.7591]], "relaxed_in": "r²SCAN", "starting_structure": "a guess, made by putting other elements into a known structure and scaling its cell"}, "values": {"band_gap_eV": 0.0}, "ground_state": {"method": "r²SCAN", "program": "dft", "energy_above_hull_meV_per_atom": 114, "band_gap_eV": 0.0, "magnetic_order": "antiferromagnetic"}, "notes_on_the_results": {"notes": ["The moments change markedly in HSE06: one on Fe is 2.57 μB, against 1.33 μB in r²SCAN.", "In a metal a hybrid usually overstates the moments of d electrons, so the larger moment needn't be the right one.", "The remaining notes are on the crystal's structure and ground state.", "In its magnetic order, a distortion strains the crystal by up to 1.3%, which is averaged out in the structure that is given."]}, "run_times": {"this_property": ["HSE06 single point with band energies (12 atoms, 108 k-points, bands at 12 k-points, spin-polarised): 50 s on 16 vCPUs (AMD EPYC).", "HSE06 single point (12 atoms, 108 k-points, spin-polarised): 32 s on 16 vCPUs (AMD EPYC).", "Together these used 22 vCPU-minutes."]}}